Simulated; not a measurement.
{"formula": "Ni3Sb2Se2", "space_group": "C2/m", "property": "orbital make-up of the electronic states", "method": {"name": "r²SCAN, with Löwdin's projections of the states", "program": "our DFT code", "known_error": "In our tests on 61 crystals, our DFT code and VASP agreed within 0.05 eV on a centre and 1 point on a share nine times in ten, but another choice of orbitals often changes a share by 10 to 60% of itself, and typically moves a centre by 0.1 eV, or by 0.3 for an early metal's d and 0.7 for a metal's p."}, "notes": ["Our DFT code projects the states on free atoms' orbitals, made orthogonal by Löwdin's method, and our own script averages over energy, so counts and shares are approximate.", "A shell's centre is the mean energy of the middle 80% of its filled states, over all its element's atoms, and its marks are the means around their 10% and 90% points. Its count includes its share of the bonds, so a formally empty shell has one too.", "Energies are from the Fermi level, and states are counted down to −12 eV, or −17 for Sb 5s, Sb 5p and Se 4p. A shell may have gaps between its marks, so its centre is a mean and needn't be a level. Weight in a distant band can pull a mark far out, and the centre too.", "Densities of states are of both spins, and are converged to about 5%, except beside narrow peaks and in dips. Those at the Fermi level are averaged over about 0.1 eV, so beside a steep edge they take in its tail.", "The rest of the states lies in shells that aren't named, such as most elements' outer s, or in no orbital, as between the atoms. Most metals' empty p shells aren't projected on, so their neighbours' counts and shares take in part of that weight.", "These states are calculated without spin–orbit coupling, which would split Sb 5p and Se 4p."], "values": {"filled_shells": {"Ni 3d": {"electrons_per_atom": 8.8, "centre_eV": -2.23, "lower_mark_eV": -4.0, "upper_mark_eV": -1.0}, "Sb 5s": {"electrons_per_atom": 1.8, "centre_eV": -9.6, "lower_mark_eV": -11.1, "upper_mark_eV": -3.4}, "Sb 5p": {"electrons_per_atom": 3.2, "centre_eV": -3.82, "lower_mark_eV": -6.8, "upper_mark_eV": -1.1}, "Se 4p": {"electrons_per_atom": 4.5, "centre_eV": -3.97, "lower_mark_eV": -6.2, "upper_mark_eV": -1.1}}, "states_at_the_fermi_level_per_eV_per_atom": 0.32, "mean_states_per_eV_per_atom_in_ranges_from_the_fermi_level": {"−1.5 to 0 eV": 0.79, "−0.3 to 0 eV": 0.33, "0 to 0.3 eV": 0.29, "0 to 1.5 eV": 0.49}, "shares_at_the_fermi_level_percent": {"Ni 3d": 45, "Sb 5p": 27, "Se 4p": 19, "Sb 5s": 3, "the rest": 7}, "states_at_the_fermi_level_per_eV_per_atom_of_its_element": {"Ni 3d": 0.34, "Sb 5s": 0.036, "Sb 5p": 0.3, "Se 4p": 0.21}}, "structure": {"cell": {"a": 10.991, "b": 8.019, "c": 7.91, "beta": 132.59}, "sites": [["Ni", "4e", 0.25, 0.25, 0], ["Ni", "4g", 0, 0.2072, 0], ["Ni", "4i", 0.4739, 0, 0.6893], ["Sb", "4i", 0.2506, 0, 0.2353], ["Sb", "4i", 0.309, 0, 0.8326], ["Se", "8j", 0.0268, 0.2125, 0.3146]], "relaxed_in": "r²SCAN", "starting_structure": "a guess, made by putting other elements into another crystal's structure, and relaxing or resizing it with learned potentials"}, "ground_state": {"method": "r²SCAN", "program": "our DFT code", "energy_above_hull_meV_per_atom": 53, "magnetic_order": "none"}, "notes_on_the_results": {"notes": ["Within 1.5 eV of the Fermi level the density of states, per eV and atom and averaged over about 0.1 eV, is highest (1.90) at the lower end of that range. Within 1.5 eV of the Fermi level it is lowest (0.29) at +0.15 eV.", "The remaining notes are on the crystal's structure and ground state.", "Another structure of this formula, one from Alexandria in space group C2/m too but with its atoms arranged differently, lies 7 meV per atom below the crystal."]}, "run_times": {"this_property": ["Our DFT code, r²SCAN single point with density of states (14 atoms, 7×7×7 k-mesh, 12×12×12 k-mesh for the density of states): 2.7 min on 16 vCPUs (Intel Xeon)."]}}